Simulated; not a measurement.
{"material": "amorphous Al₃₆Zr₃₃Hf₃₁ oxide", "family": "amorphous high-κ oxides", "design": {"base": "Al", "second": "Zr", "second_percent": 33, "third": "Hf", "third_percent": 31, "fourth": null, "fourth_percent": 0, "nitrogen": 0}, "nominal_atomic_percent": {"Al": 12.77, "Hf": 10.99, "O": 64.54, "Zr": 11.7}, "method": "One cell of this glass, which learned potentials quenched from the melt and DFT then relaxed. One cell's values scatter about the glass's. Springs kept the hot anions from pairing. So fast a quench leaves more disorder than a real glass has, and the composition may really crystallise or unmix. VASP then calculated the cells in r²SCAN+rVV10 at one k-point, without spin. A cell counts as relaxed if no force is over 0.15 eV/Å. A learned potential proposes how the ions follow a strain or a field, and directions in which it slides are pinned. That can leave one cell's modulus a fifth too high. The moduli are Voigt's averages, an upper bound. Neighbours are counted within 1.32 times the cation's usual distance to its three nearest anions, and their means are over the cations. The mean bond length averages each kind of bond's median. The formation energy is from the elements' crystals and molecules, whose runs had their own cutoff and k-meshes, with no correction. The electrons' responses are plain r²SCAN's. The spectrum is of independent electrons on a finer mesh, with the empty bands raised by HSE06's shift. Tauc's line is fitted where α is 30,000 to 200,000 per cm, and no gap is given where it ends well below the cells' lowest transitions. The index is at 633 nm, from ε∞ in a finite field, with that spectrum's dispersion.", "check_against_measurements": {"summary": "Against measurements on dense films and bulk glasses of oxides and oxynitrides, this method's mean error, and its root-mean-square error in a change, were: density 1% low and 5% (45 cases); Young's modulus 18% low and 21% (29 cases); index 1% high and 3% (34 cases); dielectric constant κ 3% low and 37% (76 cases); Tauc gap 13% low and 23% (31 cases, and 1 with no value). Over amorphous materials of all sorts, they were 1% high and 2% for 50 bond lengths, and 1% high and 13% for 53 coordination numbers. No formation energy or thermal conductivity was compared.", "properties": {"density": {"bar": "met", "least_change_taken_as_resolved": "12%"}, "Young's modulus": {"bar": "missed, with an error in a change of 21% (23% among films), against a bar of 11% and 64% for predicting no change", "least_change_taken_as_resolved": "26%"}, "refractive index": {"bar": "missed, with an error in a change of 4.1% among films, against a bar of 3.5% and 19% for predicting no change", "least_change_taken_as_resolved": "7%"}, "dielectric constant κ": {"bar": "missed, with an error in a change of 37% (45% among films), against a bar of 15% and 90% for predicting no change", "least_change_taken_as_resolved": "57%"}, "Tauc gap": {"bar": "missed, with an error in a change of 23%, against a bar of 9% and 39% for predicting no change", "least_change_taken_as_resolved": "26%"}, "mean bond length": {"bar": "missed, with an error in a change of 2.7% among films, against a bar of 2% and 22% for predicting no change", "least_change_taken_as_resolved": "4%"}, "mean coordination number": {"bar": "missed, with an error in a change of 13% (15% among films), against a bar of 10% and 69% for predicting no change", "least_change_taken_as_resolved": "17%"}}}, "known_limit": "In the comparison with measurements, five of nine films with much La or Zr had a calculated κ of 1.6 to 1.8 times the measured one, though two of LaLuO₃ had a third too little. So a rise in κ that comes from adding either may not be real.", "atoms_in_the_cell": {"Al": 14, "Hf": 11, "O": 67, "Zr": 12}, "density_g_per_cm3": 6.074, "youngs_modulus_gpa": 156.456, "mean_coordination": 5.892, "mean_bond_length_angstrom": 2.029, "formation_energy_ev_per_atom": -3.53, "static_dielectric_constant": 14.67, "refractive_index": 1.987, "tauc_gap_ev": 5.42, "bulk_modulus_gpa": 133.745, "shear_modulus_gpa": 59.943, "electronic_dielectric_constant": 3.845, "hse06_gap_between_levels_at_gamma_ev": 5.406, "failures": [], "structure_from_the_learned_potential": {"cubic_cell_side_angstrom": 10.732, "positions_angstrom": {"Al": [[3.594, 6.502, 5.454], [1.499, 2.07, 6.453], [1.949, 2.285, 0.193], [9.278, 2.826, 7.812], [1.381, 9.4, 3.209], [6.548, 2.705, 9.573], [6.367, 5.625, 9.637], [5.93, 6.83, 6.872], [3.718, 6.995, 2.714], [4.195, 7.423, 10.696], [4.459, 1.563, 7.305], [9.869, 5.299, 1.787], [7.141, 0.748, 1.319], [9.419, 2.687, 10.473]], "Hf": [[7.566, 9.489, 6.13], [6.777, 3.943, 6.397], [9.116, 10.174, 8.805], [2.206, 0.038, 8.552], [3.893, 4.29, 8.519], [0.469, 8.575, 0.165], [2.214, 6.913, 7.905], [7.46, 6.156, 3.699], [2.333, 3.79, 3.53], [0.917, 6.538, 3.979], [9.061, 9.648, 3.132]], "O": [[4.088, 0.868, 5.703], [7.205, 7.894, 7.203], [8.205, 6.2, 1.752], [1.914, 7.244, 5.687], [10.613, 6.331, 0.423], [1.033, 4.757, 4.934], [4.335, 8.426, 1.642], [2.274, 8.993, 7.498], [3.164, 5.336, 6.902], [0.138, 10.7, 3.185], [4.096, 7.973, 4.322], [7.804, 4.243, 4.381], [2.587, 3.74, 10.198], [9.492, 9.586, 6.906], [8.552, 2.678, 6.12], [3.696, 6.152, 9.338], [1.932, 7.724, 2.73], [1.077, 5.068, 2.237], [5.981, 7.14, 10.493], [4.224, 3.37, 3.266], [4.336, 7.59, 6.792], [5.782, 9.707, 5.179], [4.174, 9.16, 10.007], [5.569, 0.362, 0.472], [3.148, 5.716, 3.908], [9.625, 8.649, 1.469], [2.1, 9.788, 4.796], [7.241, 10.564, 7.777], [2.11, 2.35, 4.838], [5.426, 1.552, 8.878], [0.487, 10.021, 9.471], [4.932, 3.282, 7.069], [9.388, 1.393, 8.883], [7.665, 2.039, 0.046], [5.89, 5.472, 7.95], [3.541, 6.14, 1.147], [1.944, 2.394, 1.983], [7.484, 3.264, 8.21], [8.347, 0.079, 4.685], [9.592, 3.598, 1.338], [6.489, 1.604, 2.77], [7.764, 8.174, 4.203], [6.271, 2.278, 5.224], [7.2, 9.653, 2.055], [8.802, 0.854, 2.139], [9.986, 2.7, 3.886], [2.817, 0.873, 10.351], [0.126, 3.078, 6.861], [10.643, 8.448, 4.264], [8.961, 5.229, 6.877], [9.725, 5.813, 3.68], [7.606, 9.681, 10.152], [1.707, 9.809, 1.414], [5.539, 4.092, 10.004], [2.75, 2.074, 7.818], [1.051, 0.384, 6.914], [0.232, 1.833, 0.18], [4.332, 10.619, 2.964], [6.105, 5.826, 5.429], [9.533, 8.123, 9.609], [2.052, 7.62, 10.196], [0.201, 7.37, 7.457], [1.12, 5.522, 8.893], [4.204, 10.495, 7.804], [5.78, 6.827, 2.873], [9.744, 3.913, 9.231], [8.077, 6.015, 9.749]], "Zr": [[10.681, 1.777, 2.261], [5.753, 8.864, 3.27], [7.994, 2.005, 4.116], [3.707, 10.297, 1.038], [9.821, 5.949, 8.625], [8.031, 7.694, 0.266], [4.781, 1.675, 3.96], [5.767, 10.311, 9.307], [3.8, 9.524, 5.844], [9.875, 4.216, 5.326], [1.849, 5.582, 0.173], [0.602, 9.048, 6.213]]}}, "structure_relaxed_by_dft": {"cubic_cell_side_angstrom": 10.721, "positions_angstrom": {"Al": [[3.608, 6.488, 5.445], [1.511, 2.064, 6.448], [1.949, 2.283, 0.198], [9.268, 2.813, 7.8], [1.377, 9.391, 3.205], [6.54, 2.706, 9.565], [6.344, 5.633, 9.629], [5.927, 6.826, 6.867], [3.728, 6.984, 2.703], [4.155, 7.431, 10.67], [4.46, 1.555, 7.308], [9.852, 5.293, 1.789], [7.129, 0.745, 1.311], [9.407, 2.689, 10.459]], "Hf": [[7.569, 9.486, 6.125], [6.773, 3.942, 6.395], [9.117, 10.154, 8.803], [2.207, 0.022, 8.56], [3.885, 4.271, 8.509], [0.469, 8.554, 0.18], [2.21, 6.902, 7.884], [7.449, 6.147, 3.692], [2.334, 3.785, 3.521], [0.924, 6.531, 3.973], [9.05, 9.634, 3.135]], "O": [[4.105, 0.857, 5.705], [7.214, 7.879, 7.192], [8.187, 6.195, 1.75], [1.918, 7.227, 5.68], [10.604, 6.346, 0.452], [1.037, 4.746, 4.923], [4.319, 8.424, 1.634], [2.272, 8.972, 7.5], [3.17, 5.325, 6.887], [0.131, 10.685, 3.21], [4.09, 7.96, 4.315], [7.8, 4.239, 4.376], [2.58, 3.737, 10.191], [9.492, 9.592, 6.897], [8.544, 2.669, 6.109], [3.696, 6.146, 9.314], [1.929, 7.717, 2.708], [1.083, 5.051, 2.232], [5.955, 7.163, 10.461], [4.232, 3.39, 3.245], [4.335, 7.586, 6.79], [5.787, 9.683, 5.173], [4.129, 9.174, 9.993], [5.557, 0.36, 0.475], [3.134, 5.715, 3.897], [9.612, 8.645, 1.467], [2.103, 9.768, 4.788], [7.225, 10.54, 7.772], [2.151, 2.339, 4.838], [5.426, 1.545, 8.875], [0.484, 10.004, 9.47], [4.932, 3.27, 7.068], [9.376, 1.387, 8.877], [7.654, 2.042, 0.048], [5.897, 5.464, 7.935], [3.546, 6.128, 1.141], [1.951, 2.368, 1.987], [7.477, 3.251, 8.196], [8.336, 0.08, 4.679], [9.58, 3.596, 1.334], [6.477, 1.597, 2.763], [7.766, 8.158, 4.188], [6.264, 2.291, 5.208], [7.189, 9.65, 2.056], [8.794, 0.843, 2.121], [9.987, 2.693, 3.875], [2.815, 0.878, 10.341], [0.126, 3.064, 6.844], [10.629, 8.43, 4.254], [8.938, 5.224, 6.859], [9.714, 5.808, 3.663], [7.608, 9.689, 10.157], [1.683, 9.819, 1.415], [5.526, 4.093, 9.985], [2.754, 2.079, 7.821], [1.071, 0.381, 6.912], [0.232, 1.836, 0.176], [4.32, 10.603, 2.976], [6.079, 5.825, 5.417], [9.523, 8.111, 9.597], [2.073, 7.612, 10.217], [0.192, 7.362, 7.438], [1.111, 5.535, 8.905], [4.2, 10.48, 7.803], [5.766, 6.818, 2.86], [9.728, 3.915, 9.212], [8.055, 6.014, 9.745]], "Zr": [[10.667, 1.756, 2.252], [5.745, 8.852, 3.264], [7.984, 2.009, 4.106], [3.693, 10.302, 1.049], [9.803, 5.949, 8.609], [8.013, 7.691, 0.269], [4.765, 1.689, 3.957], [5.758, 10.294, 9.302], [3.804, 9.522, 5.838], [9.866, 4.204, 5.316], [1.851, 5.572, 0.187], [0.604, 9.038, 6.203]]}}, "run_times": ["melt and quench on the learned potential PET-MAD-S 1.6 (with VASP's single points, to correct its pressure), 6 runs (96 to 104 atoms): 4,998 to 7,477 s each on 4 vCPUs (AMD EPYC).", "r²SCAN+rVV10 relaxation in VASP, 6 runs (96 to 104 atoms): 308 to 840 s each on 16 vCPUs (AMD EPYC, Intel Xeon).", "r²SCAN response to a field in VASP, 4 runs (96 to 104 atoms): 979 to 2,296 s each on 16 vCPUs (AMD EPYC, Intel Xeon).", "r²SCAN+rVV10 force constants in VASP, 4 runs (96 to 104 atoms): 503 to 751 s each on 16 vCPUs (AMD EPYC, Intel Xeon).", "r²SCAN+rVV10 elastic constants in VASP, 6 runs (96 to 104 atoms): 718 to 1,347 s each on 16 vCPUs (AMD EPYC, Intel Xeon).", "HSE06 levels in VASP, 4 runs (96 to 104 atoms): 165 to 339 s each on 16 vCPUs (AMD EPYC, Intel Xeon).", "r²SCAN optical spectrum in VASP, 4 runs (96 to 104 atoms): 488 to 2,161 s each on 16 vCPUs (AMD EPYC)."]}